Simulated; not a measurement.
{"material": "amorphous Cu₃₁Zr₂₇Zn₂₆Si₁₆", "nominal_atomic_percent": {"Cu": 31.0, "Si": 16.0, "Zn": 26.0, "Zr": 27.0}, "how_its_cells_were_made": "The learned potential PET-MAD-S 1.6 cooled 6 melts of about 100 atoms (starting temperature 1900 to 2200 K) at 21 to 24 K/ps, with its pressure corrected to DFT's, to 45% of their starting temperature, and then to 300 K in a few ps. VASP, in r²SCAN at one k-point, without spin, then relaxed each glass's atoms and volume at 0 K. So fast a quench leaves more disorder than a real glass has, and the composition may really crystallise or unmix.", "cell": "Number 6 of 6. One cell's values scatter about the glass's.", "atoms_in_the_cell": {"Cu": 32, "Si": 16, "Zn": 27, "Zr": 28}, "structure": {"method": "A learned potential's quench, relaxed in r²SCAN by VASP.", "cubic_cell_side_angstrom": 11.722, "positions_angstrom": {"Cu": [[1.34, 10.61, 0.49], [2.19, 7.55, 3.83], [0.42, 7.95, 9.65], [5.09, 3.1, 7.48], [9.69, 10.63, 9.91], [11.7, 3.33, 7.55], [9.32, 4.08, 8.76], [9.69, 10.18, 6.1], [6.65, 1.19, 6.89], [7.61, 1.97, 9.0], [1.43, 5.76, 2.37], [4.58, 5.68, 10.75], [4.57, 7.59, 2.93], [8.89, 5.74, 10.38], [11.45, 9.37, 7.63], [9.96, 2.11, 0.83], [2.5, 0.59, 1.81], [2.55, 3.69, 7.64], [2.42, 9.11, 10.49], [4.85, 0.55, 5.16], [6.01, 1.56, 10.92], [3.79, 2.98, 5.29], [11.06, 10.29, 2.14], [4.34, 1.69, 3.06], [1.06, 4.01, 9.82], [3.53, 5.49, 3.81], [7.9, 5.95, 7.81], [8.18, 3.24, 10.98], [5.66, 7.29, 0.61], [8.83, 10.08, 0.54], [6.37, 11.38, 0.77], [7.44, 3.64, 7.09]], "Si": [[10.97, 11.51, 4.24], [3.73, 2.34, 0.82], [5.35, 0.99, 8.88], [3.77, 7.03, 5.59], [11.39, 3.92, 1.83], [4.98, 9.44, 0.03], [1.45, 2.64, 5.8], [1.42, 1.84, 9.0], [6.11, 0.14, 3.06], [6.11, 7.85, 4.65], [1.81, 10.39, 6.76], [9.03, 0.67, 5.35], [7.9, 9.44, 7.54], [5.09, 3.89, 3.47], [11.24, 7.19, 6.67], [10.82, 11.64, 0.13]], "Zn": [[8.1, 7.77, 11.71], [9.47, 7.75, 2.0], [4.18, 5.56, 8.26], [9.42, 2.36, 7.03], [2.27, 6.21, 10.01], [8.45, 4.68, 4.98], [2.36, 4.65, 0.29], [0.29, 8.0, 2.15], [9.16, 5.27, 1.07], [8.79, 11.72, 7.91], [4.15, 10.51, 2.11], [4.43, 7.95, 9.78], [10.58, 3.93, 10.99], [6.76, 5.13, 0.03], [8.89, 3.44, 2.74], [0.08, 1.09, 2.34], [11.05, 9.02, 11.56], [6.74, 7.02, 9.76], [4.52, 5.19, 1.47], [1.88, 9.87, 2.8], [9.32, 9.47, 3.73], [11.41, 5.7, 8.75], [3.56, 10.0, 8.5], [10.21, 5.0, 6.54], [5.48, 10.81, 7.27], [8.27, 0.69, 11.32], [6.48, 4.4, 9.28]], "Zr": [[1.08, 2.03, 11.7], [10.43, 1.62, 9.6], [1.44, 5.38, 5.66], [3.84, 3.11, 9.96], [2.88, 7.7, 0.92], [9.51, 7.98, 9.02], [7.08, 10.49, 5.16], [2.14, 7.78, 7.57], [11.56, 0.53, 6.87], [0.83, 10.94, 9.5], [10.84, 2.62, 4.5], [6.98, 5.85, 2.86], [6.78, 9.16, 2.35], [3.25, 0.91, 7.27], [0.27, 9.09, 4.91], [10.68, 5.87, 3.7], [3.85, 9.67, 5.0], [6.53, 2.56, 1.47], [3.68, 11.7, 10.92], [1.95, 0.4, 4.47], [6.77, 10.29, 9.9], [5.73, 5.21, 5.8], [8.77, 0.36, 2.58], [5.68, 8.03, 7.29], [8.59, 7.53, 5.64], [2.04, 3.26, 3.04], [11.62, 6.25, 0.03], [6.99, 2.33, 4.55]]}}, "density": {"method": "The volume that VASP's r²SCAN gave after the learned potential's quench.", "known_error": "Against 31 measured amorphous metals it was 3% high on average, and its root-mean-square error in a change was 9%.", "g_per_cm3": 7.01}, "resistivity": {"method": "Calculated by the Kubo–Greenwood formula, in r²SCAN without spin, by our plane-wave PAW DFT code, at 500 eV on a shifted 3×3×3 mesh. The formula's delta function is broadened to a half-width of 0.1 eV at 1/e of its height. The conductivity is averaged over the axes. The structure is VASP's relaxed one, with no thermal motion, so the temperature enters only by the Fermi function. Spin–orbit coupling, localisation beyond the cell, and a real sample's impurities, voids and surfaces are left out.", "known_error": "It narrowly missed our bar on 93 measured amorphous metals with under 40% of Mn, Fe and Co. It was about 10% low on average, and the root-mean-square error of the logarithm was 26% (32% among films), against 53% for one constant. By a split made afterwards, the 71 that are based on transition metals give 21% against 28%, with 83% of clearly different pairs in the right order, where our bar is 85%. All ten that measure over 300 µΩ cm came out at 0.4 to 0.7 of that. Only one of the 93 held nitrogen, and none was a boride or phosphide of an early transition metal.", "cautions": ["Some of these results are doubtful; see the notes after them."], "at_300_k_microohm_cm": 210.0, "at_other_broadenings_microohm_cm": {"0.05 eV": 223.0, "0.2 eV": 193.0, "0.4 eV": 186.0}, "notes_on_the_results": {"cautions": ["In this cell, the program found no broadening at which the conductivity is level at 300 K.", "The ten checked alloys that were calculated at over 200 µΩ cm came out at 0.5 to 1.4 of their measured values, and mostly too low."]}}, "density_of_states": {"method": "Our sums over the same levels, in r²SCAN without spin, by our plane-wave PAW DFT code, each broadened by exp(−x²/s²) with s = 0.15 eV, and counting both spins.", "known_error": "It wasn't checked against measurements. A measured Sommerfeld coefficient is larger than the bare one, by the electrons' coupling to vibrations and spins.", "at_the_fermi_level_per_ev_and_atom": 0.47}, "run_times": ["r²SCAN ground state and Kubo–Greenwood sums in our DFT code (103 atoms): 252 s on 16 vCPUs (AMD EPYC)."]}